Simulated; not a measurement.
{"formula": "Hf5CuSn3", "space_group": "P6_3/mcm", "property": "Bader charges", "method": {"name": "r²SCAN, with Bader's analysis of the density", "program": "our DFT code", "known_error": "In our tests on over 100 crystals, our DFT code's and VASP's mean charges of an element differed by 0.01 e in the median, and by about 0.3 e at most, in perchlorates, where our DFT code's match a calculation with all the electrons."}, "notes": ["Sites are numbered by element in the order of the structure's list, and are given only where an element's atoms differ by 0.05 e or more.", "A Bader charge is not an oxidation state: in a salt it's usually smaller, and in an alloy it also counts how the atoms share the space.", "Our own script averages the atoms' charges, and gives any maximum of the density on a bond between two like atoms of a non-metal or metalloid to those atoms.", "Electrons between the atoms, as in an electride, count as an atom's unless the density has a maximum there.", "The values leave out spin–orbit coupling."], "values": {"mean_charges_e": {"Hf": 1.17, "Cu": -1.24, "Sn": -1.54}, "charges_of_unlike_sites_e": {"Hf1": 0.94, "Hf2": 1.33}, "mean_basin_volumes_Å3": {"Hf": 16.4, "Cu": 18.0, "Sn": 27.7}}, "structure": {"cell": {"a": 8.547, "c": 5.793}, "sites": [["Hf", "4d", "1/3", "2/3", 0], ["Hf", "6g", 0.2615, 0, 0.25], ["Cu", "2b", 0, 0, 0], ["Sn", "6g", 0.6123, 0, 0.25]], "relaxed_in": "r²SCAN", "starting_structure": "a calculated one from the Materials Project"}, "ground_state": {"method": "r²SCAN", "program": "our DFT code", "energy_above_hull_meV_per_atom": 0, "magnetic_order": "none"}, "run_times": {"this_property": ["Our DFT code, r²SCAN single point with Bader charges (18 atoms, 324 k-points): 37 s on 16 vCPUs (Intel Xeon)."]}}